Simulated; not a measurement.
{"formula": "TlCuGaF6", "space_group": "C2", "property": "relaxed structure and formation energy", "method": {"name": "r²SCAN+U (U = 3 eV on Cu)", "program": "our DFT code", "known_error": "On oxides, oxysalts and halides of mono- and divalent Cu in our tests, each left out of the fit of its elements' energies, it missed measured formation enthalpies by 0.02 eV per atom on average. Its competing phases and elements may have used any of our builds. Put on one zero, their energies agreed within 0.13 meV per atom in nine of ten, but about one magnetic run in fifty ended in another state."}, "notes": ["A learned potential took the relaxation's first steps, and DFT finished it. No distortion of lower symmetry was looked for, except any that an order of spins or orbitals brings, so the crystal may be unstable against one.", "The values with spin–orbit coupling rest on a further run, with no atom moved and the spins started along c. All the others leave it out. In our tests on six compounds, our DFT code and VASP differed by 0.01 eV per atom on average in the coupling's effect on the formation energy.", "The hull is built from a list of measured and predicted phases of these elements, in the same method. Most of those were relaxed by a learned potential and then loosely by DFT, which in a few left the potential's cell as it was.", "The energies of the metals with a U, and of O₂, F₂ and Cl₂, each have a shift that is fitted to measured formation enthalpies.", "A label such as F1 counts that element's sites, in the structure's order.", "The formation energy is relative to hcp Tl, Cu's fitted energy, α-Ga and F₂'s fitted energy.", "Our list of phases has no other structure of this formula, so none was compared.", "In our tests on five chlorides and bromides, the gap in r²SCAN with a U was up to 1.5 eV too narrow. We have tested no fluoride, whose gap may be several eV too narrow.", "r²SCAN+U can choose the wrong magnetic order, or give one to a crystal that really has none.", "Where Cu is beyond divalent, the gap and the moments can be false: r²SCAN with a U gave both to LaCuO₃, whose films are paramagnetic metals (Wang et al., arXiv:2504.07369, 2025)."], "caution": "Some of these results are doubtful; see the notes after them.", "values": {"formation_energy_eV_per_atom": -2.366, "energy_above_hull_meV_per_atom": 26, "band_gap_eV": 2.6, "gap_is_direct": false, "least_direct_gap_eV": 2.64, "density_g_per_cm3": 5.18, "volume_Å3_per_atom": 16.09, "magnetic_order": "ferromagnetic", "kind_of_order_is_decided_in_this_method": false, "net_moment_μB_per_formula_unit": 1.0, "formation_energy_with_spin_orbit_eV_per_atom": -2.343, "band_gap_with_spin_orbit_eV": 2.59, "dimensions_of_bonding": 3, "is_polar": true, "nearest_neighbours_Å": {"Ga–F": 1.86, "Cu–F": 1.94, "Tl–F": 2.72}, "neighbours": {"Tl": "6 F (2 at 2.72, 2 at 2.81 and 2 at 2.83 Å) [TlF₆ octahedron, angles 75 to 112°]", "Cu": "6 F (4 at 1.94 and 2 at 2.24 Å) [CuF₆ octahedron, uneven bonds, angles 74 to 97°]", "Ga": "6 F (2 at 1.86 and 4 at 1.93 Å) [GaF₆ octahedron, angles 79 to 101°]", "F1": "1 Ga at 1.93 Å, 1 Cu at 1.94 Å (Ga–F–Cu 101°) and 1 Tl at 2.81 Å", "F2": "1 Ga at 1.86 Å, 1 Cu at 2.24 Å (Ga–F–Cu 96°) and 1 Tl at 2.72 Å", "F3": "1 Ga at 1.93 Å, 1 Cu at 1.94 Å (Ga–F–Cu 105°) and 1 Tl at 2.83 Å"}, "shortest_distances_of_other_pairs_Å": {"Cu–Ga": 2.99}, "lowest_mixture_of_other_formulas": [{"formula": "TlGaF4", "space_group": "C2/c", "share_of_atoms": 0.667, "formation_energy_eV_per_atom": -2.65, "structure_is_by_analogy": true}, {"formula": "CuF2", "space_group": "P2_1/c", "share_of_atoms": 0.333, "formation_energy_eV_per_atom": -1.878, "structure_is_from": "the Materials Project"}], "energy_above_that_mixture_meV_per_atom": 26}, "structure": {"cell": {"a": 5.4, "b": 8.862, "c": 6.056, "beta": 91.6}, "sites": [["Tl", "2a", 0, 0, 0], ["Cu", "2b", 0, 0.672, 0.5], ["Ga", "2b", 0, 0.3351, 0.5], ["F", "4c", 0.1175, 0.5031, 0.6764], ["F", "4c", 0.1569, 0.2012, 0.6943], ["F", "4c", 0.1971, 0.8222, 0.6594]], "relaxed_in": "r²SCAN+U (U = 3 eV on Cu)", "before_relaxation": {"source": "a calculated one from the Alexandria database", "space_group": "C2", "cell": {"a": 5.55, "b": 9.029, "c": 6.037, "beta": 91.74}, "sites": [["Tl", "2a", 0, 0, 0], ["Cu", "2b", 0, 0.6725, 0.5], ["Ga", "2b", 0, 0.3349, 0.5], ["F", "4c", 0.114, 0.5051, 0.6792], ["F", "4c", 0.1515, 0.205, 0.7027], ["F", "4c", 0.1956, 0.8221, 0.6586]]}}, "notes_on_the_results": {"notes": ["The lowest orders that were compared lie within 1 meV per magnetic atom of each other, so in this method the crystal would order only below about 10 K, if at all, unless other pairs of spins couple more strongly.", "Through its 6 F, Tl shares corners with 6 Cu and 6 Ga. Through its 6 F, Cu shares edges with 3 Ga, and corners with 6 Tl. Through its 6 F, Ga shares edges with 3 Cu, and corners with 6 Tl.", "The magnetic order is undecided, since the lowest states are too close to rank with confidence.", "Occupations of the d shells' natural orbitals, out of 1 for each spin, with U = 3 eV on Cu: Cu, majority 1.00 × 3, 0.99 × 2 and minority 1.00 × 3, 0.99, 0.20.", "The electrons with a U may settle in several states, and this is the lowest that a search found in this cell.", "The band gap is indirect, from a point near k = (0.63, 0, −0.23) to the zone-boundary point k = (0, 1, 0). Both edges of the gap belong to the minority spin. The least direct gap within one spin lies at a point near k = (0.61, 0, −0.24). Here k is in the reciprocal axes of the conventional cell."]}, "run_times": {"relaxation_and_ground_state": ["The learned potential PET-MAD, first guess at the structure, which DFT may not use (9 atoms): 10 s on 4 vCPUs (Intel Xeon).", "Our DFT code, r²SCAN+U single point, 13 runs: from 15 s (9 atoms, 48 k-points, spin-polarised, light settings) to 61 s (9 atoms, 60 k-points, spin-polarised) on 4 vCPUs (Intel Xeon), summing to 6.3 min.", "Our DFT code, r²SCAN+U search for the lowest filling of the orbitals, 2 runs (9 atoms, 3×3×3 k-mesh, spin-polarised, light settings): 17 to 49 s each on 4 vCPUs (Intel Xeon).", "Our DFT code, r²SCAN+U relaxation, 4 runs (spin-polarised): from 11 s (9 atoms, 60 k-points, 7 steps) to 24 s (9 atoms, 294 k-points, 2 steps) on 16 vCPUs, summing to 79 s.", "Our DFT code, r²SCAN+U single point with band energies, 3 runs (9 atoms, 294 k-points, spin-polarised): from 11 s (bands at 17 k-points) to 27 s (bands at 138 k-points) on 16 vCPUs, summing to 60 s.", "Our DFT code, r²SCAN+U single point with band energies (9 atoms, 48 k-points, bands at 18 k-points, spin-polarised): 24 s on 4 vCPUs (Intel Xeon).", "Our DFT code, r²SCAN+U+SOC single point with band energies (9 atoms, 48 k-points, bands at 18 k-points): 19 s on 16 vCPUs (Intel Xeon).", "Together these used 74 vCPU-minutes."]}}